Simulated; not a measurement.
{"formula": "CuRh2O4", "space_group": "I4_1/amd", "property": "orbital make-up of the electronic states", "method": {"name": "r²SCAN, with Löwdin's projections of the states", "program": "our DFT code", "known_error": "In our tests on 61 crystals, our DFT code and VASP agreed within 0.05 eV on a centre and 1 point on a share nine times in ten, but another choice of orbitals often changes a share by 10 to 60% of itself, and typically moves a centre by 0.1 eV, or by 0.3 for an early metal's d and 0.7 for a metal's p."}, "notes": ["Our DFT code projects the states on free atoms' orbitals, made orthogonal by Löwdin's method, and our own script averages over energy, so counts and shares are approximate.", "A shell's centre is the mean energy of the middle 80% of its filled states, over all its element's atoms, and its marks are the means around their 10% and 90% points. Its count includes its share of the bonds, so a formally empty shell has one too.", "What a shell has below the lowest energy that is counted, as in the 2s bands of N, O and F, is left out, so its count can be short.", "Energies are from the Fermi level, and states are counted down to −12 eV. A shell may have gaps between its marks, so its centre is a mean and needn't be a level. Weight in a distant band can pull a mark far out, and the centre too.", "Densities of states are of both spins, and are converged to about 5%, except beside narrow peaks and in dips. Those at the Fermi level are averaged over about 0.1 eV, so beside a steep edge they take in its tail.", "The rest of the states lies in shells that aren't named, such as most elements' outer s, or in no orbital, as between the atoms. Most metals' empty p shells aren't projected on, so their neighbours' counts and shares take in part of that weight.", "The remaining notes are on the crystal's structure and ground state.", "A real form can lie above another if it is made at high pressure or temperature. DFT can also misrank two forms, as r²SCAN puts rutile above anatase, and hcp Co above bcc.", "r²SCAN binds monovalent Cu in oxides too weakly against divalent Cu and the metal, by about 0.1 eV for each Cu atom in our test against measurement. So it makes Cu₂O unstable against CuO and Cu, though the real one is stable.", "Without a U, r²SCAN can turn an insulating oxide or halide with moments into a metal.", "r²SCAN can give a metal moments that are too large, or that the real one lacks, and can choose the wrong order."], "caution": "The crystal's structure or ground state is in some doubt; see the notes after the results.", "values": {"filled_shells": {"Cu 3d": {"electrons_per_atom": 9.4, "centre_eV": -1.86, "lower_mark_eV": -4.4, "upper_mark_eV": -0.7}, "Rh 4d": {"electrons_per_atom": 7.3, "centre_eV": -2.65, "lower_mark_eV": -6.7, "upper_mark_eV": -0.4}, "O 2p": {"electrons_per_atom": 4.9, "centre_eV": -5.0, "lower_mark_eV": -6.9, "upper_mark_eV": -1.4}}, "states_at_the_fermi_level_per_eV_per_atom": 0.33, "mean_states_per_eV_per_atom_in_ranges_from_the_fermi_level": {"−1.5 to 0 eV": 1.16, "−0.3 to 0 eV": 0.86, "0 to 0.3 eV": 0.29, "0 to 1.5 eV": 0.096}, "shares_at_the_fermi_level_percent": {"Rh 4d": 49, "O 2p": 28, "Cu 3d": 21, "the rest": 3}, "states_at_the_fermi_level_per_eV_per_atom_of_its_element": {"Cu 3d": 0.49, "Rh 4d": 0.57, "O 2p": 0.16}}, "structure": {"origin_choice": 2, "cell": {"a": 6.155, "c": 8.045}, "sites": [["Cu", "4a", 0, 0.75, 0.125], ["Rh", "8d", 0, 0, 0.5], ["O", "16h", 0, 0.0326, 0.2473]], "relaxed_in": "r²SCAN", "starting_structure": "a measured one from the Crystallography Open Database"}, "ground_state": {"method": "r²SCAN", "program": "our DFT code", "energy_above_hull_meV_per_atom": 19, "magnetic_order": "ferromagnetic"}, "notes_on_the_results": {"notes": ["Within 1.5 eV of the Fermi level the density of states, per eV and atom and averaged over about 0.1 eV, is highest (1.37) at −0.35 eV. It stays above half of that from −2.28 to −0.12 eV. Unaveraged, it is under 0.002, as in a gap or a very light band, from about +0.58 to +1.38 eV.", "The remaining notes are on the crystal's structure and ground state.", "The crystal lies 19 meV per atom above another structure of this formula, one built by analogy with a form of NaRh₂O₄, in space group Pnma."]}, "run_times": {"this_property": ["Our DFT code, r²SCAN single point with density of states (14 atoms, 8×8×8 k-mesh, 15×15×15 k-mesh for the density of states, spin-polarised): 67 s on 16 vCPUs (AMD EPYC)."]}}